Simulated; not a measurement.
{"formula": "Ca2SiS4", "space_group": "Pnma", "property": "Raman spectrum", "method": {"name": "harmonic modes at Γ, from force constants, Born charges and Raman tensors by perturbation theory in r²SCAN, with Placzek's formula for a powder's areas at 532 nm and 300 K, off resonance", "program": "The DFT code, with our own scripts for the modes, their symmetries and their areas", "known_error": "In our tests on 40 insulators, half of 110 measured Raman lines were met within 1.4%, and nine in ten within 7%; the line of largest area was the one that is measured strongest in 8 of 10 crystals (whose spectra we took from memory), and no efficiency was set against a measured one."}, "notes": ["Strongest means of largest area. Widths aren't calculated, and a narrow line may stand taller.", "Only a few kinds of bond are examined in naming a mode's motion, so it may also stretch others.", "The remaining notes are on the crystal's structure and ground state.", "The gap in r²SCAN is typically 20 to 30% too narrow, by our tests."], "caution": "The crystal's structure or ground state is in some doubt; see the notes after the results.", "structure": {"cell": {"a": 13.585, "b": 8.19, "c": 6.218}, "sites": [["Ca", "4a", 0, 0, 0], ["Ca", "4c", 0.227, 0.25, 0.4828], ["Si", "4c", 0.4067, 0.25, 0.9055], ["S", "4c", 0.0532, 0.25, 0.7223], ["S", "4c", 0.4074, 0.25, 0.2455], ["S", "8d", 0.167, 0.5438, 0.2688]], "relaxed_in": "r²SCAN", "starting_structure": "a calculated one from the Materials Project"}, "values": {"lines_allowed_by_symmetry": 36, "strongest_line_cm-1": 398, "strongest_line_percent_of_area": 39, "strongest_line_efficiency_1e-9_per_cm_per_sr": 200, "total_efficiency_1e-9_per_cm_per_sr": 510, "lines": [{"frequency_cm-1": 72, "symmetry": "B3g", "area_percent_of_strongest": "<1", "kinetic_energy_and_motion": "Ca 50%, S 43%"}, {"frequency_cm-1": 86, "symmetry": "Ag", "area_percent_of_strongest": 2, "kinetic_energy_and_motion": "S 49%, Ca 43%"}, {"frequency_cm-1": 104, "symmetry": "Ag", "area_percent_of_strongest": 3, "kinetic_energy_and_motion": "S 56%, Ca 25%, Si 19%; shifts SiS₄ groups"}, {"frequency_cm-1": 108, "symmetry": "B2g", "area_percent_of_strongest": "<1", "kinetic_energy_and_motion": "S 55%, Ca 24%, Si 21%; shifts SiS₄ groups"}, {"frequency_cm-1": 118, "symmetry": "B2g", "area_percent_of_strongest": 2, "kinetic_energy_and_motion": "S 59%, Ca 32%"}, {"frequency_cm-1": 131, "symmetry": "B1g", "area_percent_of_strongest": "<1", "kinetic_energy_and_motion": "S 63%, Si 29%; shifts SiS₄ groups"}, {"frequency_cm-1": 145, "symmetry": "B3g", "area_percent_of_strongest": "<1", "kinetic_energy_and_motion": "S 78%, Si 16%"}, {"frequency_cm-1": 147, "symmetry": "B1g", "area_percent_of_strongest": 2, "kinetic_energy_and_motion": "S 69%, Ca 30%; turns SiS₄ groups"}, {"frequency_cm-1": 156, "symmetry": "B2g", "area_percent_of_strongest": 2, "kinetic_energy_and_motion": "S 80%"}, {"frequency_cm-1": 158, "symmetry": "Ag", "area_percent_of_strongest": 7, "kinetic_energy_and_motion": "S 68%, Ca 25%"}, {"frequency_cm-1": 162, "symmetry": "B3g", "area_percent_of_strongest": "<1", "kinetic_energy_and_motion": "S 96%; turns SiS₄ groups"}, {"frequency_cm-1": 173, "symmetry": "B1g", "area_percent_of_strongest": "<1", "kinetic_energy_and_motion": "S 97%; turns SiS₄ groups"}, {"frequency_cm-1": 180, "symmetry": "Ag", "area_percent_of_strongest": "<1", "kinetic_energy_and_motion": "S 85%; turns SiS₄ groups"}, {"frequency_cm-1": 187, "symmetry": "Ag", "area_percent_of_strongest": 1, "kinetic_energy_and_motion": "Ca 61%, S 27%"}, {"frequency_cm-1": 187, "symmetry": "B1g", "area_percent_of_strongest": "<1", "kinetic_energy_and_motion": "Ca 50%, S 49%"}, {"frequency_cm-1": 191, "symmetry": "B3g", "area_percent_of_strongest": 16, "kinetic_energy_and_motion": "S 82%; bends SiS₄ groups"}, {"frequency_cm-1": 206, "symmetry": "B2g", "area_percent_of_strongest": 10, "kinetic_energy_and_motion": "S 62%, Ca 36%"}, {"frequency_cm-1": 214, "symmetry": "B2g", "area_percent_of_strongest": 2, "kinetic_energy_and_motion": "Ca 66%, S 24%"}, {"frequency_cm-1": 216, "symmetry": "B1g", "area_percent_of_strongest": 8, "kinetic_energy_and_motion": "S 99%; bends SiS₄ groups"}, {"frequency_cm-1": 231, "symmetry": "B2g", "area_percent_of_strongest": 17, "kinetic_energy_and_motion": "S 96%; bends SiS₄ groups"}, {"frequency_cm-1": 237, "symmetry": "B3g", "area_percent_of_strongest": 13, "kinetic_energy_and_motion": "S 72%, Ca 27%"}, {"frequency_cm-1": 242, "symmetry": "Ag", "area_percent_of_strongest": 3, "kinetic_energy_and_motion": "S 85%; bends SiS₄ groups"}, {"frequency_cm-1": 263, "symmetry": "B3g", "area_percent_of_strongest": 3, "kinetic_energy_and_motion": "S 93%; bends SiS₄ groups"}, {"frequency_cm-1": 269, "symmetry": "Ag", "area_percent_of_strongest": 14, "kinetic_energy_and_motion": "S 80%; bends SiS₄ groups"}, {"frequency_cm-1": 270, "symmetry": "B1g", "area_percent_of_strongest": 13, "kinetic_energy_and_motion": "S 86%; bends SiS₄ groups"}, {"frequency_cm-1": 285, "symmetry": "B2g", "area_percent_of_strongest": "<1", "kinetic_energy_and_motion": "S 72%, Ca 24%; bends SiS₄ groups"}, {"frequency_cm-1": 303, "symmetry": "B2g", "area_percent_of_strongest": "<1", "kinetic_energy_and_motion": "S 82%; bends SiS₄ groups"}, {"frequency_cm-1": 306, "symmetry": "Ag", "area_percent_of_strongest": 13, "kinetic_energy_and_motion": "S 80%; bends SiS₄ groups"}, {"frequency_cm-1": 398, "symmetry": "Ag", "area_percent_of_strongest": 100, "kinetic_energy_and_motion": "S 100%; stretches Si–S symmetrically"}, {"frequency_cm-1": 401, "symmetry": "B2g", "area_percent_of_strongest": "<1", "kinetic_energy_and_motion": "S 98%; stretches Si–S symmetrically"}, {"frequency_cm-1": 491, "symmetry": "B3g", "area_percent_of_strongest": "<1", "kinetic_energy_and_motion": "Si 64%, S 36%; stretches Si–S antisymmetrically"}, {"frequency_cm-1": 493, "symmetry": "Ag", "area_percent_of_strongest": 6, "kinetic_energy_and_motion": "Si 64%, S 36%; stretches Si–S antisymmetrically"}, {"frequency_cm-1": 496, "symmetry": "B2g", "area_percent_of_strongest": "<1", "kinetic_energy_and_motion": "Si 63%, S 36%; stretches Si–S antisymmetrically"}, {"frequency_cm-1": 506, "symmetry": "B1g", "area_percent_of_strongest": 6, "kinetic_energy_and_motion": "Si 63%, S 36%; stretches Si–S antisymmetrically"}, {"frequency_cm-1": 530, "symmetry": "Ag", "area_percent_of_strongest": 6, "kinetic_energy_and_motion": "Si 65%, S 35%; stretches Si–S antisymmetrically"}, {"frequency_cm-1": 537, "symmetry": "B2g", "area_percent_of_strongest": "<1", "kinetic_energy_and_motion": "Si 65%, S 35%; stretches Si–S antisymmetrically"}], "optical_modes_by_where_symmetry_allows_them": {"Raman": "11Ag + 7B1g + 11B2g + 7B3g", "infrared": "13B1u + 9B2u + 13B3u", "neither Raman nor infrared": "10Au"}, "mean_electronic_permittivity": 4.08}, "ground_state": {"method": "r²SCAN", "program": "dft", "energy_above_hull_meV_per_atom": 0, "magnetic_order": "none"}, "notes_on_the_results": {"notes": ["In the vibration at 398 cm⁻¹, with the largest move of an atom taken as 0.1 Å, the first-order changes of length include +0.09 to +0.10 Å for Si–S (2.11 to 2.14 Å long, and changing most at 2.14) and −0.08 to +0.01 Å for Ca–S (2.77 to 2.88 Å long, and changing most at 2.79).", "For the three strongest lines, the sites with at least 15% of the kinetic energy are: S3 (49%), S1 (27%) and S2 (23%) in the Ag line at 398 cm⁻¹; S1 (50%), S3 (30%) and S2 (16%) in the B2g line at 231 cm⁻¹; S2 (40%) and S3 (30%) in the B3g line at 191 cm⁻¹. An element's sites are numbered in the structure's order.", "A separate calculation of its harmonic spectrum, by frozen waves, found no imaginary mode at its own wavevectors.", "The remaining notes are on the crystal's structure and ground state.", "Learned potentials relaxed some other structures of this formula and put them higher, and DFT didn't calculate them, so one may still be lower."]}, "run_times": {"this_property": ["r²SCAN DFPT Γ-point phonons, permittivity and Born charges with their ground state (28 atoms, 18 k-points, further k-points of its own for the field's response): 91 s on 16 vCPUs (AMD EPYC).", "r²SCAN DFPT Raman tensors and χ⁽²⁾ with their ground state (28 atoms, 12 k-points, 24-point k-mesh for the density and further k-points of its own for the field's response): 3.0 min on 16 vCPUs (AMD EPYC).", "Together these used 72 vCPU-minutes."]}}